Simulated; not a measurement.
{"formula": "Mn4Cu2Ga2N", "space_group": "P4/mmm", "property": "plasma frequency and Fermi velocity", "method": {"name": "r²SCAN", "program": "The DFT code and BoltzTraP2 26.3.1", "known_error": "In our tests on 28 metals, its plasma frequencies missed the measured ones by 13% in the median and were mostly too high, most of all in the magnets Fe and FeSn, at 1.7 and 2.6 times the measured."}, "notes": ["BoltzTraP2 interpolated the bands from 1053 irreducible k-points. The sums over the Fermi surface are at 300 K, without spin–orbit coupling, averaged over magnetic domains. The plasma frequency is Drude's, unscreened. All electrons are taken to have one mean free path λ, which isn't calculated. Correlations that make electrons heavier are left out.", "These are the figures of the magnetic order that is given, and can change much with that order.", "The remaining notes are on the crystal's structure and ground state.", "r²SCAN can give a metal moments that are too large, or that the real one lacks, and can choose the wrong order.", "r²SCAN's large moments on Mn made several metals' volumes over 5% too large in our tests."], "caution": "The crystal's structure or ground state is in some doubt; see the notes after the results.", "structure": {"cell": {"a": 3.904, "c": 7.549}, "sites": [["Mn", "2e", 0, 0.5, 0.5], ["Mn", "2g", 0, 0, 0.229], ["Cu", "2f", 0, 0.5, 0], ["Ga", "2h", 0.5, 0.5, 0.2275], ["N", "1b", 0, 0, 0.5]], "relaxed_in": "r²SCAN", "starting_structure": "a calculated one, made by putting other elements into a structure from the Materials Project or the Crystallography Open Database and relaxing it with the learned potential PET-OMat"}, "values": {"plasma_frequency_eV": 2.23, "rms_fermi_velocity_1e5_m_per_s": 2.68, "resistivity_times_mean_free_path_1e-16_ohm_m2": 28.7}, "ground_state": {"method": "r²SCAN", "program": "dft", "energy_above_hull_meV_per_atom": 38, "magnetic_order": "antiferromagnetic"}, "notes_on_the_results": {"notes": ["On their own k-mesh, these sums have 0.34 states per eV and atom at the Fermi level.", "The resistivity times λ is 29.7 × 10⁻¹⁶ Ω m² in the ab plane and 26.9 along c, with a harmonic mean of 28.7.", "The remaining notes are on the crystal's structure and ground state.", "In its magnetic order, a distortion strains the crystal by up to 0.8% and shifts atoms by up to 0.05 Å, which is averaged out in the structure that is given."]}, "run_times": {"this_property": ["r²SCAN single point with band energies, 9 runs (18 atoms, 392 k-points, spin-polarised): from 41 s (bands at 72 k-points) to 2.3 min (bands at 320 k-points) on 16 vCPUs (AMD EPYC), summing to 14 min.", "BoltzTraP2, band interpolation and Boltzmann transport, 4 runs (18 atoms): from 4 s (12 bands, 72 irreducible k-points) to 9 s (14 bands, 1,053 irreducible k-points) on 4 vCPUs (AMD EPYC), summing to 22 s.", "Together these used 3.9 vCPU-hours."]}}